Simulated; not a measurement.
{"formula": "RbGeB3O7", "space_group": "Pna2_1", "property": "dielectric response", "method": {"name": "r²SCAN perturbation theory, at 0 K", "program": "dft", "known_error": "In our tests against measurements, in r²SCAN, electronic permittivities of main-group and closed-shell compounds were typically 4% too high (65 crystals), and static ones under 20 were 4% off (85, mostly measured at room temperature)."}, "notes": ["The indices and the reflectance, at normal incidence, hold well below the gap and above the vibrations, and the polarisability is by Clausius and Mossotti's relation. A single permittivity is a mean over directions, and the single index and the reflectance follow from the mean electronic permittivity. The principal indices are listed lowest first, and the birefringence is their spread.", "Tensors have x along a and y in the plane of a and b, and a Born tensor is that of the atom at its site's listed position, with a row for each direction of the field. An element's sites are numbered in the structure's order.", "The listed frequencies are harmonic, at Γ and transverse, with each degenerate set given once. Stability away from Γ wasn't calculated.", "The static permittivity is for a cell that keeps its shape, so it leaves out any part from a piezoelectric strain.", "The remaining notes are on the crystal's structure and ground state.", "The gap in r²SCAN is typically 20 to 30% too narrow, by our tests."], "values": {"static_permittivity": 5.48, "electronic_permittivity": 2.47, "ionic_permittivity": 3.01, "refractive_index": 1.57, "principal_refractive_indices": [1.556, 1.563, 1.593], "birefringence": 0.037, "reflectance_below_the_gap": 0.049, "electronic_polarisability_Å3_per_formula_unit": 12.2, "static_permittivity_tensor": [[5.81, 0, 0], [0, 5.38, 0], [0, 0, 5.25]], "electronic_permittivity_tensor": [[2.42, 0, 0], [0, 2.44, 0], [0, 0, 2.54]], "born_charges_e": [{"site": "Rb", "mean": 1.27, "tensor": [[1.18, 0.04, 0.01], [0.01, 1.29, -0.02], [0.03, 0, 1.35]]}, {"site": "Ge", "mean": 3.21, "tensor": [[3.25, 0, 0.07], [0.52, 3.04, 0.22], [-0.13, -0.26, 3.34]]}, {"site": "B1", "mean": 2.45, "tensor": [[2.83, -0.31, -0.09], [-0.24, 2.51, -0.16], [0.02, 0.05, 2.03]]}, {"site": "B2", "mean": 2.07, "tensor": [[1.39, 0.54, -0.29], [0.79, 1.77, -0.48], [-0.25, 0.09, 3.03]]}, {"site": "B3", "mean": 2.13, "tensor": [[1.55, 0.74, 0.06], [0.94, 1.97, 0.32], [0.42, 0.6, 2.88]]}, {"site": "O1", "mean": -1.56, "tensor": [[-1.3, -0.34, 0.31], [-0.46, -1.56, 0.48], [0.33, 0.37, -1.82]]}, {"site": "O2", "mean": -1.65, "tensor": [[-1.82, 0.63, 0.11], [0.67, -2.02, 0.09], [0.09, 0.09, -1.12]]}, {"site": "O3", "mean": -1.54, "tensor": [[-1.43, -0.53, 0], [-0.65, -1.8, -0.2], [-0.16, -0.37, -1.4]]}, {"site": "O4", "mean": -1.61, "tensor": [[-2.52, 0.18, -0.01], [0.18, -1.29, -0.12], [0.05, -0.05, -1.02]]}, {"site": "O5", "mean": -1.62, "tensor": [[-1.08, -0.14, 0.4], [-0.32, -1.46, 0.65], [0.45, 0.52, -2.31]]}, {"site": "O6", "mean": -1.49, "tensor": [[-0.84, -0.29, -0.07], [-0.37, -1.07, -0.16], [-0.12, -0.32, -2.56]]}, {"site": "O7", "mean": -1.67, "tensor": [[-1.21, 0.3, 0.3], [0.49, -1.38, -0.78], [0.5, -0.81, -2.42]]}], "infrared_active_frequencies_cm-1": [42, 51, 59, 60, 66, 71, 75, 81, 88, 95, 101, 110, 116, 118, 122, 129, 129, 129, 149, 155, 174, 174, 185, 190, 190, 198, 201, 219, 219, 231, 232, 253, 275, 287, 289, 301, 324, 324, 343, 381, 384, 388, 413, 435, 437, 444, 446, 459, 474, 477, 479, 564, 582, 584, 601, 606, 616, 631, 645, 650, 665, 674, 680, 688, 693, 694, 708, 709, 716, 724, 746, 747, 763, 769, 773, 845, 870, 878, 895, 900, 903, 927, 933, 961, 970, 977, 1003, 1025, 1030, 1071, 1071, 1080, 1099, 1222, 1232, 1245, 1347, 1356, 1361, 1375, 1380, 1387, 1428, 1458, 1494], "permittivity_that_each_adds": [0.02, 0.01, 0.15, 0.24, 0.0, 0.34, 0.01, 0.31, 0.0, 0.02, 0.26, 0.0, 0.0, 0.02, 0.0, 0.04, 0.03, 0.0, 0.01, 0.0, 0.01, 0.01, 0.03, 0.02, 0.02, 0.04, 0.01, 0.0, 0.07, 0.0, 0.01, 0.13, 0.0, 0.02, 0.0, 0.2, 0.02, 0.0, 0.0, 0.0, 0.0, 0.02, 0.0, 0.0, 0.0, 0.03, 0.0, 0.01, 0.02, 0.0, 0.01, 0.0, 0.0, 0.0, 0.0, 0.0, 0.0, 0.0, 0.0, 0.0, 0.01, 0.02, 0.01, 0.02, 0.0, 0.01, 0.03, 0.01, 0.0, 0.01, 0.04, 0.0, 0.01, 0.0, 0.0, 0.0, 0.08, 0.0, 0.09, 0.01, 0.0, 0.05, 0.0, 0.01, 0.08, 0.0, 0.02, 0.04, 0.01, 0.0, 0.0, 0.0, 0.0, 0.17, 0.0, 0.0, 0.01, 0.0, 0.0, 0.0, 0.0, 0.01, 0.0, 0.05, 0.03], "other_optical_frequencies_cm-1": [60, 68, 73, 89, 115, 134, 140, 170, 170, 188, 222, 282, 300, 321, 400, 421, 458, 479, 560, 609, 630, 677, 697, 705, 739, 766, 875, 898, 953, 1031, 1053, 1072, 1230, 1353, 1382, 1463], "highest_polar_longitudinal_frequency_cm-1": 1525}, "structure": {"cell": {"a": 9.402, "b": 9.477, "c": 6.974}, "sites": [["Rb", "4a", 0.0166, 0.1729, 0], ["Ge", "4a", 0.241, 0.6007, 0.0175], ["B", "4a", 0.026, 0.2756, 0.5524], ["B", "4a", 0.1506, 0.4254, 0.3113], ["B", "4a", 0.1763, 0.4829, 0.6427], ["O", "4a", 0.0616, 0.3187, 0.3554], ["O", "4a", 0.0861, 0.1353, 0.5916], ["O", "4a", 0.0846, 0.3799, 0.6922], ["O", "4a", 0.1273, 0.7374, 0.0771], ["O", "4a", 0.1916, 0.4385, 0.1229], ["O", "4a", 0.2037, 0.5151, 0.4503], ["O", "4a", 0.2511, 0.0669, 0.2691]], "relaxed_in": "r²SCAN", "starting_structure": "a measured one from the Crystallography Open Database"}, "ground_state": {"method": "r²SCAN", "program": "dft", "energy_above_hull_meV_per_atom": 0, "magnetic_order": "none"}, "notes_on_the_results": {"notes": ["Of the 3.01 that the ions add to the mean permittivity, 0.34 comes from the vibration at 71 cm⁻¹ (kinetic energy 80% Rb and 12% O), 0.31 from that at 81 cm⁻¹ (82% Rb and 11% O) and 0.26 from that at 101 cm⁻¹ (69% Rb, 15% O and 12% Ge). The lowest vibration that adds 0.1 or more is at 59 cm⁻¹ (83% Rb and 10% O), and adds 0.15. The polar vibrations' mean frequency, weighted by what each adds and taken over inverse squares, is 105 cm⁻¹. That leaves out those under 59 cm⁻¹, which together add only 0.03.", "The lowest optical vibration's kinetic energy is 39% O, 37% Rb and 15% Ge, and the highest one's 71% B and 29% O."]}, "run_times": {"this_property": ["r²SCAN DFPT Γ-point phonons, permittivity and Born charges with their ground state (48 atoms, 16 k-points, further k-points of its own for the field's response): 6.8 min on 4 vCPUs (Intel Xeon 6975P-C)."]}}